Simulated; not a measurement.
{"formula": "Sr2CaSi2", "space_group": "Immm", "property": "orbital make-up of the electronic states", "method": {"name": "r²SCAN, with Löwdin's projections of the states", "program": "our DFT code", "known_error": "In our tests on 61 crystals, our DFT code and VASP agreed within 0.05 eV on a centre and 1 point on a share nine times in ten, but another choice of orbitals often changes a share by 10 to 60% of itself, and typically moves a centre by 0.1 eV, or by 0.3 for an early metal's d and 0.7 for a metal's p."}, "notes": ["Our DFT code projects the states on free atoms' orbitals, made orthogonal by Löwdin's method, and our own script averages over energy, so counts and shares are approximate.", "A shell's centre is the mean energy of the middle 80% of its filled states, over all its element's atoms, and its marks are the means around their 10% and 90% points. Its count includes its share of the bonds, so a formally empty shell has one too.", "Energies are from the Fermi level, and states are counted down to −17 eV. A shell may have gaps between its marks, so its centre is a mean and needn't be a level. Weight in a distant band can pull a mark far out, and the centre too.", "Densities of states are of both spins, and are converged to about 5%, except beside narrow peaks and in dips. Those at the Fermi level are averaged over about 0.1 eV, so beside a steep edge they take in its tail.", "The rest of the states lies in shells that aren't named, such as most elements' outer s, or in no orbital, as between the atoms. Most metals' empty p shells aren't projected on, so their neighbours' counts and shares take in part of that weight.", "The empty d shells of Sr and Ca are projected on for the shares, and not for the counts.", "The d shells of Sr and Ca are wide enough to take in part of the neighbours' states, so their weight at the Fermi level can be too high."], "structure": {"cell": {"a": 4.735, "b": 6.582, "c": 9.427}, "sites": [["Sr", "4i", 0, 0, 0.3013], ["Ca", "2b", 0, 0.5, 0.5], ["Si", "4g", 0, 0.3062, 0]], "relaxed_in": "r²SCAN", "starting_structure": "a calculated one from the Alexandria database"}, "values": {"filled_shells": {"Si 3p": {"electrons_per_atom": 4.0, "centre_eV": -1.64, "lower_mark_eV": -3.6, "upper_mark_eV": -0.5}}, "states_at_the_fermi_level_per_eV_per_atom": 0.13, "mean_states_per_eV_per_atom_in_ranges_from_the_fermi_level": {"−1.5 to 0 eV": 0.58, "−0.3 to 0 eV": 0.27, "0 to 0.3 eV": 0.097, "0 to 1.5 eV": 0.59}, "shares_at_the_fermi_level_percent": {"Si 3p": 45, "Sr 4d": 28, "Ca 3d": 15, "the rest": 12}, "states_at_the_fermi_level_per_eV_per_atom_of_its_element": {"Sr 4d": 0.088, "Ca 3d": 0.093, "Si 3p": 0.14}}, "ground_state": {"method": "r²SCAN", "program": "our DFT code", "energy_above_hull_meV_per_atom": 94, "magnetic_order": "none"}, "notes_on_the_results": {"notes": ["Within 1.5 eV of the Fermi level the density of states, per eV and atom and averaged over about 0.1 eV, is highest (1.10) at −0.65 eV. It stays above half of that from −0.93 to −0.38 eV. Within 1.5 eV of the Fermi level it is lowest (0.085) at +0.10 eV."]}, "run_times": {"this_property": ["Our DFT code, r²SCAN single point with density of states, 2 runs (5 atoms, 9×9×9 k-mesh, 17×17×17 k-mesh for the density of states): 25 to 41 s each on 16 vCPUs (Intel Xeon).", "Of these, the runs added for the analysis of the shells (methods run: r²SCAN) used 6.7 vCPU-minutes.", "Of these, the runs added for the analysis of the Fermi level (methods run: r²SCAN) used 11 vCPU-minutes.", "A calculation may also rest on runs that weren't added for it."]}}